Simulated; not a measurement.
{"defect": "interstitial H", "place": "1.1 Å into the Si₀.₂₅Ge₀.₇₅ from interface 1, relaxed Si₀.₂₅Ge₀.₇₅(001) under SiO₂", "stack": "SiO₂ on relaxed Si₀.₂₅Ge₀.₇₅(001)", "series": ["interstitial H in a stack of SiO₂ on relaxed Si₀.₂₅Ge₀.₇₅(001), by its depth at interface 1, relaxed Si₀.₂₅Ge₀.₇₅(001) under SiO₂"], "model": "The clean cell has 212 atoms and is 11.2 × 11.2 Å in the plane. It repeats 18 Å of Si₀.₂₅Ge₀.₇₅ and 12 Å of amorphous SiO₂, with no vacuum. In the plane the Si₀.₂₅Ge₀.₇₅ has r²SCAN's lattice constant (a = 5.611 Å). The alloy is ordered, but its atoms that bond to the film's anions are all Si, and those that bear H are Ge. Its band edges are those of a 16-atom cell of another order, which in r²SCAN lay within 0.06 eV (about 10% of the gap) of the mean of six random 64-atom ones. The film is one small, fully bonded network of about 2.2 g/cm³, which stands in for the glass. The channel's atoms with one, two and three bonds to O number 5, 2 and 1 at interface 1, and 4, 3 and 2 at interface 2. The cell has the bonds of a model of SiO₂ on relaxed Si₀.₅Ge₀.₅(001). That is one of 48 networks that were annealed by switching bonds under a model of springs, with four H atoms on chosen sorts of site. The learned potential PET-MAD relaxed the lowest, and r²SCAN chose among eight for a low energy, a clean gap, a small field in the channel and a usual density. The cell was aged until 47 anneals and pushes with PET-MAD proposed nothing that r²SCAN put 0.01 eV lower. r²SCAN then relaxed its atoms and its period. A real interface has many local structures, and this is only one. The alloy's order has two planes of pure Ge and two of half Ge in turn, which a trend with depth will follow.", "method": "Plane-wave PAW DFT in our DFT code, with waves that fade out about a cutoff of 510 eV and end at 561, the one k-point (¼, ¼, ¼) and 0.01 eV of Gaussian smearing. The meta-GGA r²SCAN and the screened hybrid HSE06 each relaxed all the atoms, at a fixed lattice. The learned potential PET-MAD, which knows no charge, relaxed 78 starts near this site and proposed 27 forms. Rough neutral single points, and then the relaxed states' orbitals, suggested which charges could be stable with the Fermi level between about -1.6 and 2.5 eV on HSE06's scale below. No charge past ±4 was tried, nor past ±2 in a cell that differs from the clean one only by an O atom or an added H. r²SCAN relaxed the likeliest forms, and some that were built by rule, with the charge +1, 0 or −1. In each charge that it held, it also relaxed any new form among the lowest two that another learned potential found from those forms and 32 or more distortions. That search had two rounds, whose starts and forms are counted together, repeats included. The second had more and other distortions, and handed up to twice as many forms to r²SCAN. HSE06 relaxed the lowest of them and further starts, with the charge +1, 0 or −1. Each charge's lowest state was then solved again, in every functional, with a free spin and a search for lower electronic states. A charge counts only if it stays at the defect. Its periodic images are removed by this study's own solution of Komsa and Pasquarello's model, with a Gaussian charge and a fitted dipole between layers of calculated permittivity, lined up at the far atoms. As a check, HSE06 relaxed each state again in a cell of twice the area, without that search. A layer's band edges are calculated apart, in the same functional on a k-mesh, and lined up by the potential at its inner atoms. They are the bulk material's, and lack a thin layer's confinement, though a monolayer's are those of the lone sheet. A crystal's have r²SCAN's shift from spin–orbit coupling, which nothing else has, and a glass's lie in the tails of its bands. No energy has vibrations or temperature.", "known_errors": "Against 10 measured levels of dangling bonds at Si and SiC under SiO₂, HSE06 was 0.58 eV off on average (28% of the gap). That failed our check, as it did no better between like cases than predicting no change. On Si its +1/0 levels were on average 0.31 eV too low (28%), and its 0/−1 levels 0.13 eV too high (12%). On SiC those of a C adatom over a second-layer C, which may not be the measured centre, were 2.01 eV too high (62%). Against 46 measured levels of main-group defects in bulk crystals, placed in the middle of such stacks' channels, HSE06 gave a value for 43, and was 0.13 eV off on average (7% of the gap). That missed our marks, but beat predicting no change between like cases. Against 24 measured levels of transition metals placed likewise, HSE06 was 0.18 eV off on average (13% of the gap). That passed our check. Against 9 measured levels in insulators, which are less surely assigned, HSE06 gave a value for 7, and was 0.54 eV off on average (8% of the insulator's calculated gap), mostly too low. That missed our marks, but beat predicting no change between like cases. Against 36 measured valence offsets at insulators, HSE06 was 0.73 eV off on average (36% of their size), mostly too low. That missed our marks, but beat predicting no change between like cases. HSE06's isotropic hyperfine couplings were a median of 22% from 9 measured ones. That missed our marks, but beat predicting no change between like cases. This stack's HSE06 barrier for electrons from Si₀.₂₅Ge₀.₇₅ into amorphous SiO₂, as a mean over its interfaces, is 0.81 eV (26%) under one laboratory's measurement. A 4×4 k-mesh moved r²SCAN's formation energies of seven defects by up to 0.03 eV (about 1%) in a stack on Si that is 12 Å wide, and a Si vacancy's by 0.18 eV (about 5%) in one of 11 Å. The search for forms had one round unless the method says two, and it can miss a lower one, above all in a glass. After one round, a harder search put some charge over 0.1 eV lower in r²SCAN in 18 of 70 random defects, by 0.55 eV on average (19% of those formation energies) and up to 1.3. After two, a third round did so in 8 of 50 others, by 0.47 eV on average (23% of those formation energies) and up to 1.0. A state with fewer than two unpaired electrons had our DFT code's light search for lower electronic states, and its standard one lowered none of 180 such states. In 139 defects, VASP's r²SCAN levels on the same structures differed by 0.02 eV on average (0.8% of the first layer's HSE06 gap).", "conventions": "Edges, levels and orbitals count from each functional's own valence edge of Si₀.₂₅Ge₀.₇₅, where that layer comes nearest to the defect. A formation energy has the Fermi level there, and exchanges atoms with H₂ molecules. Atoms keep their numbers in the clean stack. The near atoms' places count from the defect's centre, with z across the layers. Each is at its periodic image nearest that, so a bond may cross the cell's edge. An IAO charge is an atom's charge in our DFT code's intrinsic atomic orbitals. A distortion includes any shift of whole layers against each other, which so small a cell can exaggerate.", "band_edges_eV": {"HSE06": {"Si₀.₂₅Ge₀.₇₅": {"valence": 0.0, "conduction": 0.83}, "amorphous SiO₂": {"valence": -4.36, "conduction": 3.12}}, "HISS": {"Si₀.₂₅Ge₀.₇₅": {"valence": 0.0, "conduction": 1.11}, "amorphous SiO₂": {"valence": -4.92, "conduction": 3.62}}, "TASK": {"Si₀.₂₅Ge₀.₇₅": {"valence": 0.0, "conduction": 0.82}, "amorphous SiO₂": {"valence": -4.1, "conduction": 4.4}}, "r²SCAN": {"Si₀.₂₅Ge₀.₇₅": {"valence": 0.0, "conduction": 0.48}, "amorphous SiO₂": {"valence": -3.72, "conduction": 2.64}}, "G₀W₀ from HSE06, in the bulk crystal, on HSE06's scale, with no like correction to the defect's levels": {"known_error": "G₀W₀'s edges aren't shown to be better than the hybrids'. It has no vertex terms or vibrations, its gap of Si is 1.41 eV, or 26% over the 1.12 measured at room temperature, and a start from r²SCAN made seven crystals' gaps 6 to 15% narrower.", "Si₀.₂₅Ge₀.₇₅": {"valence": -0.53, "conduction": 0.48}}}, "lowest held charges as the Fermi level rises through the gap of Si₀.₂₅Ge₀.₇₅": {"HSE06": ["+1", "−1"], "HISS": ["+1", "0", "−1"], "TASK": ["+1", "0", "−1"], "r²SCAN": ["+1", "−1"]}, "charge_transition_levels": [{"charges": "+1/0", "eV": {"HSE06": 0.29, "HISS": 0.38, "TASK": 0.03, "r²SCAN": 0.08}, "against Si₀.₂₅Ge₀.₇₅": {"in the gap": ["HSE06", "HISS", "TASK", "r²SCAN"]}, "in_HSE06": {"both_charges_can_be_the_lowest": false, "note": "The two charges differ in their bonds, so the distortion and any relaxation energy include that rebonding, which may have a barrier.", "from the edges of Si₀.₂₅Ge₀.₇₅, eV": {"over_valence": 0.29, "under_conduction": 0.55}, "from the edges of amorphous SiO₂, eV": {"over_valence": 4.64, "under_conduction": 2.83}, "at the fixed atoms of charge 0": {"vertical_level_eV": -0.28, "relaxation_energy_eV": 0.57}, "eV in a cell of twice the area": 0.2}}, {"charges": "+1/−1", "eV": {"HSE06": 0.26, "HISS": 0.45, "TASK": 0.06, "r²SCAN": 0.05}, "against Si₀.₂₅Ge₀.₇₅": {"in the gap": ["HSE06", "HISS", "TASK", "r²SCAN"]}, "in_HSE06": {"both_charges_can_be_the_lowest": true, "mass_weighted_distortion_angstrom_root_u": 12.3, "note": "The two charges differ in their bonds, so the distortion and any relaxation energy include that rebonding, which may have a barrier.", "from the edges of Si₀.₂₅Ge₀.₇₅, eV": {"over_valence": 0.26, "under_conduction": 0.57}, "from the edges of amorphous SiO₂, eV": {"over_valence": 4.61, "under_conduction": 2.86}, "eV in a cell of twice the area": 0.28}}, {"charges": "0/−1", "eV": {"HSE06": 0.23, "HISS": 0.52, "TASK": 0.09, "r²SCAN": 0.03}, "against Si₀.₂₅Ge₀.₇₅": {"in the gap": ["HSE06", "HISS", "TASK", "r²SCAN"]}, "in_HSE06": {"both_charges_can_be_the_lowest": false, "mass_weighted_distortion_angstrom_root_u": 4.4, "note": "The two charges differ in their bonds, so the distortion and any relaxation energy include that rebonding, which may have a barrier.", "from the edges of Si₀.₂₅Ge₀.₇₅, eV": {"over_valence": 0.23, "under_conduction": 0.6}, "from the edges of amorphous SiO₂, eV": {"over_valence": 4.59, "under_conduction": 2.88}, "at the fixed atoms of charge 0": {"vertical_level_eV": 0.77, "relaxation_energy_eV": 0.54}, "at the fixed atoms of charge −1": {"vertical_level_eV": -0.25, "relaxation_energy_eV": 0.48}, "eV in a cell of twice the area": 0.35}}], "U = E(q+1) + E(q−1) − 2E(q), in eV, by q": {"0": {"HSE06": -0.05, "HISS": 0.14, "TASK": 0.06, "r²SCAN": -0.06}}, "charge_states": [{"charge": "+1", "formation_energy_eV": {"HSE06": 0.71, "HISS": 0.57, "r²SCAN": 0.83}, "in_HSE06": {"net_spin_moment_mu_B": 0, "atoms": [{"atom": "H213", "bonds_angstrom": {"Si128": 1.61, "Si98": 1.641}, "bond_angles_degrees": [141.9], "iao_charge": -0.19}, {"atom": "Si98", "bonds_angstrom": {"O189": 1.629, "H213": 1.641, "Si90": 2.371, "Ge95": 2.415}, "bond_angles_degrees": [89.9, 102.8, 105.2, 113.3, 116.5, 122.7], "iao_charge": 0.79, "iao_charge_in_the_clean_stack": 0.51}, {"atom": "Si128", "bonds_angstrom": {"O179": 1.581, "O183": 1.602, "H213": 1.61, "Si101": 2.318}, "bond_angles_degrees": [98.1, 101.7, 103.2, 111.3, 118.3, 119.8], "iao_charge": 1.24, "iao_charge_in_the_clean_stack": 0.97}], "new_bonds_angstrom": {"Si98–H213": 1.64, "Si128–H213": 1.61}, "broken_bonds_angstrom": {"Si98–Si128": 3.07}, "largest_move_of_a_host_atom_angstrom": {"within 5 Å": 0.38, "beyond": 0.11}, "included_correction_for_periodic_images_eV": 0.06, "near_atoms_angstrom": {"Si103": [1.43, -0.12, 0.17], "O201": [0.87, 1.02, 1.21], "Ge95": [-0.07, -1.52, -1.18], "O143": [2.1, -1.27, 1.1], "Ge84": [-1.53, -0.29, -2.69], "H107": [-1.67, 2.51, 1.25], "Si96": [2.87, 1.0, -1.34], "Si123": [1.04, 1.63, 2.71], "Ge100": [-1.88, 2.84, -0.23], "Si98": [-1.58, -3.06, -0.09], "Si92": [-3.0, 1.08, -1.35], "O189": [-2.34, -2.5, 1.24], "Ge87": [1.45, 2.39, -2.7], "H213": [-0.29, -3.86, 0.54], "O156": [-0.39, 2.18, 3.23], "Ge93": [0.1, 3.82, -1.28], "Si105": [3.25, -2.03, 1.95], "O179": [0.59, -4.47, 2.81], "Si128": [0.09, -5.13, 1.46], "Si101": [1.66, 5.13, 0.06], "Si90": [-2.81, -4.7, -1.27], "O183": [-1.34, 5.39, 1.65]}}, "change of HSE06's formation energy in a cell of twice the area, eV": 0.02, "higher_forms_without_the_electronic_search": {"HSE06": [{"eV_higher": 0.05, "net_spin_moment_mu_B": 0, "new_bonds_angstrom": {"Ge95–H213": 1.79, "Si103–H213": 1.59}, "broken_bonds_angstrom": {"Ge95–Si103": 3.26}}], "r²SCAN": [{"eV_higher": 0.07, "net_spin_moment_mu_B": 0, "new_bonds_angstrom": {"Ge95–H213": 1.79, "Si103–H213": 1.59}, "broken_bonds_angstrom": {"Ge95–Si103": 3.26}}, {"eV_higher": 0.82, "net_spin_moment_mu_B": 0, "new_bonds_angstrom": {"O143–H213": 1.01}}, {"eV_higher": 1.05, "net_spin_moment_mu_B": 0, "new_bonds_angstrom": {"Si98–H213": 1.63, "Si101–O183": 1.65, "Si117–Si128": 2.36, "Si128–H213": 1.62}, "broken_bonds_angstrom": {"Si98–Si128": 3.03, "Si101–Si128": 3.09, "Si117–O183": 3.58}}, {"eV_higher": 1.21, "net_spin_moment_mu_B": 0, "new_bonds_angstrom": {"Si98–H213": 1.48}, "broken_bonds_angstrom": {"Si90–Si98": 3.73}}, {"eV_higher": 1.24, "net_spin_moment_mu_B": 0, "new_bonds_angstrom": {"O179–H213": 0.99}}, {"eV_higher": 2.0, "net_spin_moment_mu_B": 0, "new_bonds_angstrom": {"Ge95–O189": 1.86, "Si98–Si133": 2.4, "Si98–H213": 1.67, "Si128–H213": 1.59}, "broken_bonds_angstrom": {"Ge95–Si98": 3.19, "Si98–Si128": 3.02, "Si133–O189": 3.36}}]}}, {"charge": "0", "formation_energy_eV": {"HSE06": 1.0, "HISS": 0.95, "r²SCAN": 0.91}, "in_HSE06": {"net_spin_moment_mu_B": 1, "atoms": [{"atom": "H213", "bonds_angstrom": {"Si103": 1.484}, "iao_charge": -0.15}, {"atom": "Ge95", "bonds_angstrom": {"Si98": 2.37, "Ge85": 2.419, "Ge84": 2.425}, "bond_angles_degrees": [110.2, 111.8, 114.1], "iao_charge": -0.08, "iao_charge_in_the_clean_stack": -0.13}, {"atom": "Si103", "bonds_angstrom": {"H213": 1.484, "O143": 1.626, "O201": 1.633, "Si96": 2.355}, "bond_angles_degrees": [102.1, 105.9, 109.0, 109.4, 114.1, 115.5], "iao_charge": 1.15, "iao_charge_in_the_clean_stack": 1.08}], "new_bonds_angstrom": {"Si103–H213": 1.48}, "broken_bonds_angstrom": {"Ge95–Si103": 3.24}, "largest_move_of_a_host_atom_angstrom": {"within 5 Å": 0.7, "beyond": 0.62}, "hirshfeld_spins": {"Ge95": 0.45}, "hyperfine_couplings_MHz": [{"atom": "Ge95", "isotope": "Ge-73", "isotropic": -123.3, "principal_values": [-173.7, -98.4, -97.9]}, {"atom": "H213", "isotope": "H-1", "isotropic": 53.5, "principal_values": [46.5, 49.2, 64.7]}, {"atom": "Si103", "isotope": "Si-29", "isotropic": -50.3, "principal_values": [-57.1, -47.3, -46.4]}, {"atom": "Ge77", "isotope": "Ge-73", "isotropic": -17.0, "principal_values": [-22.0, -14.9, -14.3]}], "localised_orbitals": [{"eV": 0.82, "spin": "down", "filling": 0.0, "share_on_the_near_atoms": 0.55, "largest_shares": {"Ge95": 0.31, "H213": 0.07, "Ge85": 0.05, "Si98": 0.05}}], "included_correction_for_periodic_images_eV": 0.0, "near_atoms_angstrom": {"H213": [0.0, 0.0, 0.0], "Si103": [1.41, 0.25, 0.4], "Ge95": [-0.13, -1.96, -1.41], "O201": [1.26, 1.5, 1.43], "O143": [1.96, -1.05, 1.21], "Ge84": [-1.52, -0.42, -2.66], "H107": [-1.65, 2.39, 1.25], "Si96": [2.83, 0.99, -1.32], "Ge100": [-1.87, 2.78, -0.22], "Si92": [-2.98, 1.0, -1.34], "O189": [-2.34, -2.47, 1.03], "Si98": [-1.42, -3.38, -0.02], "Si123": [1.2, 1.99, 2.96], "Ge87": [1.43, 2.37, -2.69], "Ge93": [0.11, 3.81, -1.25], "Si105": [3.13, -1.95, 1.88], "O156": [-0.3, 2.42, 3.42], "Ge85": [1.37, -3.27, -2.78]}}, "change of HSE06's formation energy in a cell of twice the area, eV": -0.07, "higher_forms_without_the_electronic_search": {"r²SCAN": [{"eV_higher": 0.42, "net_spin_moment_mu_B": 1, "new_bonds_angstrom": {"Si128–H213": 1.49}, "broken_bonds_angstrom": {"Si98–Si128": 3.48}}, {"eV_higher": 0.53, "net_spin_moment_mu_B": 1, "new_bonds_angstrom": {"Si98–H213": 1.49}, "broken_bonds_angstrom": {"Si98–Si128": 3.62}}, {"eV_higher": 0.59, "net_spin_moment_mu_B": 1, "new_bonds_angstrom": {"Si128–H213": 1.51}, "broken_bonds_angstrom": {"Si98–Si128": 2.89}}, {"eV_higher": 0.63, "net_spin_moment_mu_B": 1, "new_bonds_angstrom": {"Si98–H213": 1.6, "Si128–H213": 1.68}, "broken_bonds_angstrom": {"Si98–Si128": 3.18}}, {"eV_higher": 0.73, "net_spin_moment_mu_B": 1, "new_bonds_angstrom": {"Si101–H213": 1.5}, "broken_bonds_angstrom": {"Ge93–Si101": 3.22}}, {"eV_higher": 1.48, "net_spin_moment_mu_B": 1, "new_bonds_angstrom": {"O143–H213": 0.99}}]}}, {"charge": "−1", "formation_energy_eV": {"HSE06": 1.23, "HISS": 1.46, "r²SCAN": 0.94}, "in_HSE06": {"net_spin_moment_mu_B": 0, "atoms": [{"atom": "H213", "bonds_angstrom": {"Si103": 1.492}, "iao_charge": -0.15}], "new_bonds_angstrom": {"Si103–H213": 1.49}, "largest_move_of_a_host_atom_angstrom": {"within 5 Å": 0.78, "beyond": 0.64}, "included_correction_for_periodic_images_eV": 0.03, "near_atoms_angstrom": {"H213": [-0.25, 0.28, 0.33], "Si103": [1.24, 0.17, 0.39], "Ge95": [0.15, -1.75, -1.2], "O201": [1.4, 1.51, 1.4], "O143": [1.88, -1.01, 1.35], "Ge84": [-1.45, -0.48, -2.58], "Si96": [2.76, 0.95, -1.28], "H107": [-1.67, 2.41, 1.24], "Ge100": [-1.89, 2.78, -0.23], "Si92": [-2.97, 0.98, -1.35], "O189": [-2.29, -2.45, 1.02], "Si98": [-1.34, -3.3, -0.08], "Si123": [1.26, 1.97, 2.91], "Ge87": [1.41, 2.35, -2.69], "Ge93": [0.11, 3.8, -1.26], "Si105": [3.08, -1.93, 1.89], "O156": [-0.26, 2.39, 3.37]}}, "change of HSE06's formation energy in a cell of twice the area, eV": 0.05, "higher_forms_without_the_electronic_search": {"r²SCAN": [{"eV_higher": 0.45, "net_spin_moment_mu_B": 0, "new_bonds_angstrom": {"Si98–H213": 1.52}, "broken_bonds_angstrom": {"Si90–Si98": 2.7}}, {"eV_higher": 0.51, "net_spin_moment_mu_B": 0, "new_bonds_angstrom": {"Si101–H213": 1.52}, "broken_bonds_angstrom": {"Ge93–Si101": 2.93}}, {"eV_higher": 0.6, "net_spin_moment_mu_B": 0, "new_bonds_angstrom": {"Si94–H213": 1.57}, "broken_bonds_angstrom": {"Ge86–Si94": 2.8}}, {"eV_higher": 0.68, "net_spin_moment_mu_B": 0, "new_bonds_angstrom": {"Si128–H213": 1.61}}, {"eV_higher": 0.76, "net_spin_moment_mu_B": 0, "new_bonds_angstrom": {"Si128–H213": 1.48}, "broken_bonds_angstrom": {"Si98–Si128": 3.82}}, {"eV_higher": 0.83, "net_spin_moment_mu_B": 0, "new_bonds_angstrom": {"Si105–H213": 1.6}}, {"eV_higher": 1.07, "net_spin_moment_mu_B": 0, "new_bonds_angstrom": {"Si96–O201": 1.65, "Si103–Si123": 2.34, "Si103–H213": 1.48}, "broken_bonds_angstrom": {"Ge95–Si103": 3.16, "Si96–Si103": 3.21, "Si123–O201": 3.28}}, {"eV_higher": 1.97, "net_spin_moment_mu_B": 0, "new_bonds_angstrom": {"O143–H213": 0.97}, "broken_bonds_angstrom": {"Si103–O143": 3.05}}]}}], "agreement_of_the_functionals": {"formation_energies_of_one_sign": "3 of 3"}, "run_times": ["r²SCAN relaxation in our DFT code (212 atoms): 55 s on 16 vCPUs (AMD EPYC).", "search of the defect's forms with the learned potential PET-MAD, 2 runs (213 atoms): 357 to 364 s each on 16 vCPUs (Intel Xeon).", "r²SCAN single point with a search for lower states in our DFT code (212 atoms): 140 s on 16 vCPUs (AMD EPYC).", "r²SCAN rough single points on the proposed forms in our DFT code, 6 runs (213 atoms): 38 to 156 s each on 16 vCPUs (AMD EPYC 9755).", "r²SCAN relaxation in our DFT code, 39 runs (212 to 213 atoms): 11 to 47 s each on one H100.", "relaxations with a learned potential, and not DFT, 6 runs (213 atoms): 7 to 13 s each on one shared H100.", "r²SCAN single point with a search for lower states in our DFT code, 5 runs (213 atoms): 12 to 21 s each on one H100.", "HSE06 relaxation in our DFT code (212 atoms): 328 s on 16 vCPUs (AMD EPYC).", "HSE06 single point with a search for lower states in our DFT code (212 atoms): 38 s on one H200.", "HSE06 relaxation in our DFT code, 7 runs (213 to 425 atoms): 17 to 106 s each on one H100.", "HSE06 single point with a search for lower states in our DFT code, 6 runs (213 atoms): 39 to 54 s each on one H100.", "HISS single point with a search for lower states in our DFT code, 4 runs (212 to 213 atoms): 55 to 79 s each on one H100.", "TASK single point with a search for lower states in our DFT code, 3 runs (213 atoms): 12 to 15 s each on one H100.", "TASK single point with a search for lower states in our DFT code (212 atoms): 139 s on 16 vCPUs (AMD EPYC).", "HSE06 relaxation in our DFT code (424 atoms): 44 s on one H200."]}